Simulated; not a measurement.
{"material": "amorphous Ca₂La₂O₅ on Si", "family": "amorphous insulators on silicon, germanium and other cubic channels", "design": {"channel": "Si", "host": "La", "guest": "Ca", "share": 0.5, "nitrogen": 0}, "what": "one periodic stack of amorphous Ca₂La₂O₅ and Si(001), with two interfaces", "formula": "Ca24La24O76Si88", "method": "A stack is periodic, with two abrupt interfaces on Si(001), and has no native oxide, interlayer, hydrogen or fixed charge. The insulator has just enough extra anions to take the electrons of the faces' cut bonds. The insulator was melted and quenched between the faces by the learned potential PET-MAD, with every mass set to 25 u, under restraints that keep the channel whole, its back bonds free of anions, the anions apart and the film unpolarised. Then r²SCAN relaxed it for up to about eight steps at one k-point, with the channel's inner planes held, and lined up the two sides by the potentials at their atoms. The insulator's edges are medians over 6 cells of the glass alone, which PET-MAD quenched and r²SCAN relaxed. They are from PBE0 with 1/ε∞ of exact exchange, in one snapshot of PET-MAD's zero-point and 300 K vibrations. The channel's edges are HSE06's at r²SCAN's lattice, with the valence edge raised as spin–orbit coupling raises r²SCAN's. The code is our DFT code, but for the channel's lattice and spin–orbit shift and the glass's ε∞, which are VASP's.", "check_against_measurements": {"summary": "This method failed its check, against internal photoemission from one group on 12 channels and photoemission from seven groups on silicon. Between channels, a change in the insulator's conduction edge over the channel's valence edge was 0.68 eV off (root mean square), where 0.5 was allowed and predicting no change gives 0.70. A change of insulator was 0.69 eV off for electrons, against 0.64, and 0.87 for holes, against 0.92. Without silica, both were about twice as far off as predicting no change. Against internal photoemission, the conduction edges of insulators other than silica lay 0.5 eV too low on silicon, on average, and 0.5 eV too high on germanium. Barriers for holes were 0.7 eV too high on average, and Al₂O₃'s and HfO₂'s on silicon 0.9 to 2.3 eV too high. Nine of the alloy channels weren't compared, SiGe among them. The channel's gap, which the barrier for electrons subtracts, is unchecked, as are the density, the permittivity and the bonds.", "properties": {}}, "caveats": ["The potential feels no long-range field, and it sets where the ions near the interface end up, and so the interface's dipole. Melting eight pairs again in r²SCAN moved their mean barriers by up to 0.7 eV, and the standard errors leave that out.", "A stack has a gap if r²SCAN gives it over 0.3 eV at its one k-point. The others are averaged in, and the mean is unsound if they are the majority.", "By our own rule, a cell is partly crystallised if its cations' strongest Bragg peak is over half a perfect crystal's. Glassy ones have 0.15 to 0.4 of it, and some lie between.", "The hybrid's gaps of these glasses can miss those of real films by about 2 eV either way. Silica's is 9.9 eV against a measured 8.9 (Afanas'ev and Stesmans, 2000)."], "against_photoemission": "This very pair wasn't compared. In the check's AlLaO₃ on Si, the insulator's conduction edge over the channel's valence edge is within 0.1 eV of one group's measured value, and the barrier for holes is 0.36 eV above what follows from that group's gap of the insulator. In the check's LaLuO₃ on Si, the insulator's conduction edge over the channel's valence edge is 0.12 eV below one group's measured value, and the barrier for holes is 0.21 eV above what follows from that group's gap of the insulator. In the check's LaScO₃ on Si, the insulator's conduction edge over the channel's valence edge is 0.18 eV below one group's measured value, and the barrier for holes is within 0.1 eV of what follows from that group's gap of the insulator. This design may miss by another amount.", "this_stack": {"electron_barrier_ev": 1.576, "hole_barrier_ev": 2.362, "r2scan_gap_at_one_k_point_ev": 1.238}, "mean_of_all_stacks": {"electron_barrier_ev": 1.718, "hole_barrier_ev": 2.22, "percent_with_a_gap": 100.0}, "partly_crystallised": false, "strongest_bragg_peak_of_the_cations": 0.228, "mean_atom_of_the_channel_faces": {"bonds_to_insulator_anions": 2.062, "bonds_to_insulator_cations": 0.0, "bonds_along_the_face": 0.0, "share_with_under_four_bonds": 0.0}, "largest_force_left_ev_angstrom": 0.264, "quench_ps": 13.8, "structure_from_learned_potential": {"lattice_angstrom": [[10.88, 0.0, 0.0], [0.0, 10.88, 0.0], [0.0, 0.0, 33.633]], "sites_fractional": [["Si", 0.9919, 0.975, 0.4081], ["Si", 0.2718, 0.2768, 0.4072], ["Si", 0.9675, 0.4982, 0.4077], ["Si", 0.279, 0.7686, 0.4037], ["Si", 0.4821, 0.9892, 0.4018], ["Si", 0.7754, 0.2665, 0.4077], ["Si", 0.4856, 0.4776, 0.4062], ["Si", 0.7575, 0.7852, 0.3997], ["Si", 0.1244, 0.3885, 0.3692], ["Si", 0.3697, 0.1323, 0.3647], ["Si", 0.1283, 0.8714, 0.3653], ["Si", 0.3815, 0.622, 0.3645], ["Si", 0.6282, 0.3696, 0.3665], ["Si", 0.8865, 0.1263, 0.3675], ["Si", 0.6234, 0.8901, 0.3592], ["Si", 0.8642, 0.6293, 0.364], ["Si", 0.0068, 0.2553, 0.3261], ["Si", 0.2488, 0.0019, 0.3242], ["Si", 0.9998, 0.7486, 0.3243], ["Si", 0.2491, 0.5024, 0.3246], ["Si", 0.502, 0.2492, 0.3242], ["Si", 0.7585, 0.0103, 0.323], ["Si", 0.5022, 0.75, 0.3229], ["Si", 0.7456, 0.4984, 0.3239], ["Si", 0.125, 0.125, 0.283], ["Si", 0.375, 0.375, 0.283], ["Si", 0.125, 0.625, 0.283], ["Si", 0.375, 0.875, 0.283], ["Si", 0.625, 0.125, 0.283], ["Si", 0.875, 0.375, 0.283], ["Si", 0.625, 0.625, 0.283], ["Si", 0.875, 0.875, 0.283], ["Si", 0.0, 0.0, 0.2426], ["Si", 0.25, 0.25, 0.2426], ["Si", 0.0, 0.5, 0.2426], ["Si", 0.25, 0.75, 0.2426], ["Si", 0.5, 0.0, 0.2426], ["Si", 0.75, 0.25, 0.2426], ["Si", 0.5, 0.5, 0.2426], ["Si", 0.75, 0.75, 0.2426], ["Si", 0.125, 0.375, 0.2022], ["Si", 0.375, 0.125, 0.2022], ["Si", 0.125, 0.875, 0.2022], ["Si", 0.375, 0.625, 0.2022], ["Si", 0.625, 0.375, 0.2022], ["Si", 0.875, 0.125, 0.2022], ["Si", 0.625, 0.875, 0.2022], ["Si", 0.875, 0.625, 0.2022], ["Si", 0.0, 0.25, 0.1617], ["Si", 0.25, 0.0, 0.1617], ["Si", 0.0, 0.75, 0.1617], ["Si", 0.25, 0.5, 0.1617], ["Si", 0.5, 0.25, 0.1617], ["Si", 0.75, 0.0, 0.1617], ["Si", 0.5, 0.75, 0.1617], ["Si", 0.75, 0.5, 0.1617], ["Si", 0.125, 0.125, 0.1213], ["Si", 0.375, 0.375, 0.1213], ["Si", 0.125, 0.625, 0.1213], ["Si", 0.375, 0.875, 0.1213], ["Si", 0.625, 0.125, 0.1213], ["Si", 0.875, 0.375, 0.1213], ["Si", 0.625, 0.625, 0.1213], ["Si", 0.875, 0.875, 0.1213], ["Si", 0.9983, 0.0017, 0.0803], ["Si", 0.2499, 0.2482, 0.0798], ["Si", 0.0012, 0.4988, 0.0806], ["Si", 0.2502, 0.7477, 0.0805], ["Si", 0.5041, 0.9938, 0.0816], ["Si", 0.7491, 0.2527, 0.0811], ["Si", 0.4959, 0.5043, 0.0795], ["Si", 0.7487, 0.7496, 0.0795], ["Si", 0.1254, 0.3745, 0.0387], ["Si", 0.3757, 0.1134, 0.0422], ["Si", 0.1191, 0.8714, 0.0405], ["Si", 0.3821, 0.6381, 0.0377], ["Si", 0.6257, 0.3789, 0.04], ["Si", 0.8781, 0.1334, 0.0403], ["Si", 0.6226, 0.8711, 0.0374], ["Si", 0.8761, 0.6245, 0.0396], ["Si", 0.9771, 0.2766, 0.9967], ["Si", 0.2615, 0.976, 0.0013], ["Si", 0.0178, 0.7284, 0.998], ["Si", 0.2353, 0.5219, 0.001], ["Si", 0.5191, 0.2236, 0.0052], ["Si", 0.7376, 0.0223, 0.0025], ["Si", 0.4788, 0.7983, 0.9856], ["Si", 0.7707, 0.4847, 0.9985], ["Ca", 0.6451, 0.5603, 0.8524], ["Ca", 0.3353, 0.4811, 0.8515], ["O", 0.0968, 0.0125, 0.5646], ["O", 0.6876, 0.7738, 0.4424], ["O", 0.7023, 0.4596, 0.6952], ["O", 0.4465, 0.6547, 0.8315], ["O", 0.8059, 0.2107, 0.7126], ["La", 0.4162, 0.761, 0.8934], ["O", 0.5411, 0.8924, 0.9497], ["O", 0.3649, 0.2957, 0.8128], ["Ca", 0.9956, 0.1761, 0.7474], ["La", 0.8894, 0.2506, 0.8747], ["O", 0.5765, 0.2924, 0.6255], ["O", 0.509, 0.433, 0.8831], ["O", 0.6471, 0.8468, 0.737], ["O", 0.4056, 0.33, 0.7127], ["O", 0.6466, 0.5705, 0.7855], ["O", 0.2695, 0.4634, 0.9565], ["O", 0.0368, 0.9847, 0.4543], ["La", 0.6274, 0.1109, 0.5904], ["O", 0.7834, 0.4794, 0.5228], ["Ca", 0.7254, 0.3859, 0.5834], ["O", 0.7078, 0.1623, 0.8871], ["O", 0.716, 0.5441, 0.958], ["O", 0.2658, 0.896, 0.6645], ["O", 0.1343, 0.7522, 0.738], ["La", 0.555, 0.242, 0.8429], ["O", 0.0366, 0.2179, 0.6725], ["O", 0.5532, 0.0528, 0.8029], ["La", 0.2513, 0.2363, 0.93], ["Ca", 0.5604, 0.0869, 0.9265], ["O", 0.9219, 0.7606, 0.5195], ["O", 0.4518, 0.7136, 0.6327], ["O", 0.7871, 0.8818, 0.8051], ["O", 0.1135, 0.4977, 0.6788], ["O", 0.1484, 0.3765, 0.8785], ["Ca", 0.5783, 0.4811, 0.5108], ["O", 0.8766, 0.378, 0.419], ["O", 0.3826, 0.1389, 0.889], ["O", 0.3328, 0.4655, 0.6253], ["La", 0.7994, 0.4109, 0.7762], ["O", 0.4799, 0.6327, 0.7132], ["O", 0.7447, 0.2123, 0.4517], ["O", 0.8069, 0.4216, 0.8472], ["O", 0.6047, 0.2977, 0.7746], ["La", 0.1636, 0.1137, 0.5042], ["O", 0.8737, 0.8763, 0.4155], ["O", 0.3598, 0.8892, 0.8446], ["Ca", 0.0293, 0.231, 0.5956], ["O", 0.2445, 0.5267, 0.7888], ["O", 0.3598, 0.9064, 0.7518], ["O", 0.2425, 0.1985, 0.6153], ["Ca", 0.89, 0.0759, 0.6685], ["O", 0.3899, 0.8716, 0.4125], ["La", 0.5248, 0.5186, 0.6519], ["La", 0.2266, 0.6533, 0.6459], ["O", 0.0198, 0.2251, 0.9535], ["La", 0.8944, 0.9523, 0.556], ["Ca", 0.9324, 0.7976, 0.7627], ["Ca", 0.008, 0.007, 0.9448], ["O", 0.3571, 0.1156, 0.5397], ["O", 0.0096, 0.3717, 0.7594], ["Ca", 0.4869, 0.7369, 0.4624], ["O", 0.9676, 0.7725, 0.9544], ["O", 0.1017, 0.8925, 0.8095], ["O", 0.5604, 0.303, 0.5418], ["Ca", 0.7351, 0.9988, 0.4617], ["La", 0.9036, 0.6297, 0.5836], ["O", 0.2314, 0.6449, 0.883], ["La", 0.9159, 0.4002, 0.6788], ["La", 0.4789, 0.8665, 0.6904], ["O", 0.6301, 0.1266, 0.9907], ["O", 0.5377, 0.0263, 0.4447], ["La", 0.2345, 0.0503, 0.8394], ["O", 0.4605, 0.2628, 0.9624], ["O", 0.9421, 0.9754, 0.7261], ["Ca", 0.9337, 0.9794, 0.8355], ["Ca", 0.782, 0.6523, 0.4875], ["O", 0.4969, 0.6751, 0.9575], ["La", 0.4583, 0.4801, 0.7614], ["Ca", 0.5164, 0.1519, 0.4992], ["Ca", 0.8956, 0.347, 0.4894], ["O", 0.3385, 0.8571, 0.9836], ["O", 0.7976, 0.9752, 0.9608], ["Ca", 0.1616, 0.3362, 0.8027], ["O", 0.5758, 0.6869, 0.5184], ["O", 0.6916, 0.0258, 0.5264], ["Ca", 0.2345, 0.3274, 0.669], ["O", 0.9778, 0.5669, 0.4506], ["O", 0.6703, 0.575, 0.6014], ["La", 0.5893, 0.7679, 0.5828], ["O", 0.7963, 0.8195, 0.5965], ["O", 0.5387, 0.5375, 0.4466], ["O", 0.8889, 0.6035, 0.745], ["O", 0.1225, 0.6201, 0.9856], ["La", 0.281, 0.003, 0.6013], ["O", 0.2501, 0.7252, 0.4487], ["O", 0.3841, 0.3729, 0.4198], ["La", 0.1661, 0.9469, 0.7219], ["Ca", 0.6104, 0.269, 0.6934], ["La", 0.4113, 0.1484, 0.7562], ["Ca", 0.0562, 0.7573, 0.4688], ["La", 0.724, 0.7664, 0.9416], ["O", 0.5532, 0.0741, 0.7095], ["Ca", 0.0893, 0.5523, 0.7413], ["O", 0.0831, 0.698, 0.6031], ["O", 0.9144, 0.4158, 0.6103], ["La", 0.582, 0.832, 0.805], ["La", 0.724, 0.0538, 0.7568], ["La", 0.0979, 0.5478, 0.9138], ["O", 0.2049, 0.0478, 0.9636], ["Ca", 0.6974, 0.648, 0.7257], ["O", 0.8384, 0.1154, 0.6041], ["O", 0.0237, 0.2446, 0.5268], ["O", 0.1905, 0.1361, 0.7714], ["O", 0.8776, 0.3858, 0.9844], ["Ca", 0.3901, 0.3066, 0.5847], ["O", 0.8872, 0.1672, 0.8093], ["O", 0.5055, 0.9656, 0.6138], ["O", 0.0557, 0.0722, 0.8824], ["Ca", 0.5104, 0.4673, 0.9479], ["O", 0.2236, 0.2154, 0.4472], ["O", 0.642, 0.7515, 0.8817], ["La", 0.262, 0.7491, 0.7971]]}, "structure_after_r2scan": {"lattice_angstrom": [[10.88, 0.0, 0.0], [0.0, 10.88, 0.0], [0.0, 0.0, 33.633]], "sites_fractional": [["Si", 0.9887, 0.9721, 0.4056], ["Si", 0.2806, 0.2715, 0.409], ["Si", 0.9674, 0.4947, 0.4067], ["Si", 0.2765, 0.769, 0.403], ["Si", 0.481, 0.989, 0.4013], ["Si", 0.7806, 0.26, 0.4057], ["Si", 0.4943, 0.4766, 0.4068], ["Si", 0.7552, 0.7853, 0.3984], ["Si", 0.1274, 0.3843, 0.3712], ["Si", 0.3705, 0.1315, 0.3639], ["Si", 0.127, 0.8696, 0.3639], ["Si", 0.3839, 0.6215, 0.3654], ["Si", 0.6309, 0.3672, 0.3661], ["Si", 0.8891, 0.1243, 0.3653], ["Si", 0.6225, 0.8907, 0.3583], ["Si", 0.8629, 0.6266, 0.3636], ["Si", 0.0098, 0.2561, 0.3256], ["Si", 0.2489, 0.0014, 0.3237], ["Si", 0.9979, 0.7469, 0.3237], ["Si", 0.2506, 0.501, 0.3255], ["Si", 0.5021, 0.2493, 0.3237], ["Si", 0.7581, 0.0097, 0.3221], ["Si", 0.5014, 0.7492, 0.3228], ["Si", 0.7453, 0.4973, 0.3233], ["Si", 0.125, 0.125, 0.283], ["Si", 0.375, 0.375, 0.283], ["Si", 0.125, 0.625, 0.283], ["Si", 0.375, 0.875, 0.283], ["Si", 0.625, 0.125, 0.283], ["Si", 0.875, 0.375, 0.283], ["Si", 0.625, 0.625, 0.283], ["Si", 0.875, 0.875, 0.283], ["Si", 0.0, 0.0, 0.2426], ["Si", 0.25, 0.25, 0.2426], ["Si", 0.0, 0.5, 0.2426], ["Si", 0.25, 0.75, 0.2426], ["Si", 0.5, 0.0, 0.2426], ["Si", 0.75, 0.25, 0.2426], ["Si", 0.5, 0.5, 0.2426], ["Si", 0.75, 0.75, 0.2426], ["Si", 0.125, 0.375, 0.2022], ["Si", 0.375, 0.125, 0.2022], ["Si", 0.125, 0.875, 0.2022], ["Si", 0.375, 0.625, 0.2022], ["Si", 0.625, 0.375, 0.2022], ["Si", 0.875, 0.125, 0.2022], ["Si", 0.625, 0.875, 0.2022], ["Si", 0.875, 0.625, 0.2022], ["Si", 0.0, 0.25, 0.1617], ["Si", 0.25, 0.0, 0.1617], ["Si", 0.0, 0.75, 0.1617], ["Si", 0.25, 0.5, 0.1617], ["Si", 0.5, 0.25, 0.1617], ["Si", 0.75, 0.0, 0.1617], ["Si", 0.5, 0.75, 0.1617], ["Si", 0.75, 0.5, 0.1617], ["Si", 0.125, 0.125, 0.1213], ["Si", 0.375, 0.375, 0.1213], ["Si", 0.125, 0.625, 0.1213], ["Si", 0.375, 0.875, 0.1213], ["Si", 0.625, 0.125, 0.1213], ["Si", 0.875, 0.375, 0.1213], ["Si", 0.625, 0.625, 0.1213], ["Si", 0.875, 0.875, 0.1213], ["Si", 0.9982, 0.0016, 0.0805], ["Si", 0.2508, 0.2471, 0.0801], ["Si", 0.0016, 0.4987, 0.0809], ["Si", 0.2495, 0.748, 0.0804], ["Si", 0.503, 0.9942, 0.0813], ["Si", 0.7494, 0.2521, 0.0815], ["Si", 0.4964, 0.5044, 0.0798], ["Si", 0.7477, 0.7502, 0.0797], ["Si", 0.1274, 0.3745, 0.0395], ["Si", 0.3746, 0.1137, 0.0414], ["Si", 0.1189, 0.8736, 0.0401], ["Si", 0.3842, 0.6391, 0.0382], ["Si", 0.6261, 0.3781, 0.0405], ["Si", 0.8775, 0.1326, 0.0409], ["Si", 0.6226, 0.8718, 0.0376], ["Si", 0.8753, 0.6243, 0.0404], ["Si", 0.9791, 0.2749, 0.9986], ["Si", 0.2615, 0.9754, 0.9997], ["Si", 0.0172, 0.7275, 0.9985], ["Si", 0.2375, 0.5233, 0.0028], ["Si", 0.5209, 0.2232, 0.0051], ["Si", 0.7375, 0.0217, 0.0026], ["Si", 0.4803, 0.7955, 0.9868], ["Si", 0.7732, 0.4817, 0.9994], ["Ca", 0.6307, 0.5603, 0.8469], ["Ca", 0.325, 0.4804, 0.8514], ["O", 0.0769, 0.0115, 0.5643], ["O", 0.6802, 0.7758, 0.4402], ["O", 0.6753, 0.4486, 0.6799], ["O", 0.4393, 0.6554, 0.8288], ["O", 0.7885, 0.218, 0.713], ["La", 0.4221, 0.7558, 0.8936], ["O", 0.5405, 0.889, 0.95], ["O", 0.3565, 0.3027, 0.8105], ["Ca", 0.9862, 0.1793, 0.7443], ["La", 0.8697, 0.2407, 0.8715], ["O", 0.5474, 0.2725, 0.6203], ["O", 0.4988, 0.4412, 0.8825], ["O", 0.6444, 0.8278, 0.7302], ["O", 0.386, 0.3267, 0.7083], ["O", 0.6278, 0.5563, 0.7786], ["O", 0.2723, 0.4684, 0.958], ["O", 0.0365, 0.9879, 0.451], ["La", 0.6029, 0.0975, 0.5797], ["O", 0.7749, 0.4753, 0.5226], ["Ca", 0.7033, 0.3711, 0.5851], ["O", 0.6913, 0.1567, 0.8865], ["O", 0.7197, 0.5386, 0.9584], ["O", 0.2422, 0.8846, 0.6673], ["O", 0.085, 0.7496, 0.7486], ["La", 0.5469, 0.2462, 0.8413], ["O", 0.0157, 0.2225, 0.6708], ["O", 0.5309, 0.0509, 0.8014], ["La", 0.248, 0.2466, 0.932], ["Ca", 0.5454, 0.0845, 0.9262], ["O", 0.9091, 0.7492, 0.5146], ["O", 0.4237, 0.7063, 0.6287], ["O", 0.7659, 0.8774, 0.8002], ["O", 0.1, 0.5032, 0.6774], ["O", 0.1458, 0.3809, 0.8806], ["Ca", 0.5634, 0.485, 0.5182], ["O", 0.8772, 0.3745, 0.4183], ["O", 0.3749, 0.1521, 0.8893], ["O", 0.2964, 0.453, 0.6189], ["La", 0.777, 0.3944, 0.7716], ["O", 0.4558, 0.6235, 0.7081], ["O", 0.7574, 0.1993, 0.449], ["O", 0.758, 0.393, 0.8412], ["O", 0.5858, 0.2826, 0.7686], ["La", 0.1416, 0.1054, 0.5046], ["O", 0.8717, 0.8744, 0.4145], ["O", 0.3486, 0.889, 0.8491], ["Ca", 0.0126, 0.2183, 0.5943], ["O", 0.2274, 0.5245, 0.7885], ["O", 0.3508, 0.8786, 0.7541], ["O", 0.2246, 0.1841, 0.615], ["Ca", 0.8684, 0.0824, 0.6681], ["O", 0.3855, 0.8743, 0.4118], ["La", 0.4857, 0.5032, 0.6457], ["La", 0.2051, 0.6495, 0.639], ["O", 0.0249, 0.2208, 0.9562], ["La", 0.8848, 0.9163, 0.5632], ["Ca", 0.8696, 0.7879, 0.7487], ["Ca", 0.0053, 0.009, 0.9434], ["O", 0.3335, 0.1031, 0.5377], ["O", 0.9952, 0.3708, 0.7631], ["Ca", 0.4792, 0.7315, 0.4593], ["O", 0.9681, 0.7617, 0.9537], ["O", 0.1038, 0.9061, 0.8132], ["O", 0.5393, 0.2849, 0.5348], ["Ca", 0.7253, 0.9899, 0.4649], ["La", 0.9096, 0.6015, 0.5728], ["O", 0.223, 0.6508, 0.8808], ["La", 0.8949, 0.4096, 0.6762], ["La", 0.4578, 0.8529, 0.6879], ["O", 0.6299, 0.1252, 0.9896], ["O", 0.5331, 0.0308, 0.4441], ["La", 0.2265, 0.0532, 0.8416], ["O", 0.4609, 0.2651, 0.9628], ["O", 0.9246, 0.9785, 0.7246], ["Ca", 0.9201, 0.9693, 0.8304], ["Ca", 0.7689, 0.6391, 0.4814], ["O", 0.5001, 0.6713, 0.9591], ["La", 0.432, 0.4754, 0.7579], ["Ca", 0.4513, 0.1723, 0.4875], ["Ca", 0.8775, 0.3337, 0.4897], ["O", 0.3398, 0.8552, 0.9842], ["O", 0.8006, 0.9701, 0.9621], ["Ca", 0.151, 0.3348, 0.8033], ["O", 0.5626, 0.6921, 0.5152], ["O", 0.7046, 0.9847, 0.5292], ["Ca", 0.2099, 0.3224, 0.6659], ["O", 0.9748, 0.5654, 0.4491], ["O", 0.5896, 0.5381, 0.5856], ["La", 0.5734, 0.7543, 0.5792], ["O", 0.7832, 0.7571, 0.5957], ["O", 0.5489, 0.5323, 0.4479], ["O", 0.8624, 0.5798, 0.7304], ["O", 0.1246, 0.6212, 0.9882], ["La", 0.2629, 0.9891, 0.6018], ["O", 0.2454, 0.7253, 0.4478], ["O", 0.3899, 0.3734, 0.4193], ["La", 0.1463, 0.9312, 0.7286], ["Ca", 0.5881, 0.2567, 0.6876], ["La", 0.3957, 0.1475, 0.7541], ["Ca", 0.0484, 0.7545, 0.4671], ["La", 0.7247, 0.7601, 0.9421], ["O", 0.5341, 0.0635, 0.7088], ["Ca", 0.0687, 0.5503, 0.7407], ["O", 0.0736, 0.7078, 0.5927], ["O", 0.8947, 0.4074, 0.6078], ["La", 0.5536, 0.8303, 0.7966], ["La", 0.7074, 0.0582, 0.7562], ["La", 0.0971, 0.554, 0.9167], ["O", 0.2069, 0.0424, 0.9606], ["Ca", 0.6668, 0.6248, 0.7165], ["O", 0.8145, 0.0983, 0.6031], ["O", 0.0213, 0.2539, 0.5261], ["O", 0.1775, 0.1346, 0.7712], ["O", 0.8805, 0.3834, 0.9855], ["Ca", 0.3669, 0.2906, 0.581], ["O", 0.8622, 0.1576, 0.8058], ["O", 0.4867, 0.9547, 0.6088], ["O", 0.0297, 0.0736, 0.88], ["Ca", 0.5155, 0.4663, 0.9471], ["O", 0.2596, 0.207, 0.4517], ["O", 0.643, 0.7372, 0.8829], ["La", 0.2352, 0.7418, 0.8045]]}, "definitions": "The barrier for holes is the channel's valence edge less the insulator's, and that for electrons is the insulator's conduction edge less the channel's. By our own rule, the glass's valence edge passes over one filled level for every 20 anions, which in oxides usually puts it 0.2 to 0.7 eV under the highest, and with nitrogen can put it further. Its conduction edge passes over up to as many empty levels that are spread over fewer than ten atoms.", "run_times": ["r²SCAN and HSE06 on the channel's crystal in our DFT code (8 atoms): 26 s on 16 vCPUs (Intel Xeon).", "melt, quench and vibrations of the glass with PET-MAD, 6 runs (99 atoms): 1,906 to 2,664 s each on 4 vCPUs (AMD EPYC).", "r²SCAN relaxation of the glass in our DFT code, 6 runs (99 atoms): 201 to 595 s each on 16 vCPUs (AMD EPYC).", "levels of the glass in our DFT code, once with HSE06 and twice with dielectric-dependent PBE0, 6 runs (99 atoms): 333 to 953 s each on 16 vCPUs (AMD EPYC, Intel Xeon).", "melt and quench of the insulator on the channel with PET-MAD, 10 runs (212 atoms): 420 to 1,772 s each on 16 vCPUs (AMD EPYC, Intel Xeon).", "r²SCAN relaxation of the stack in our DFT code, 10 runs (212 atoms): 165 to 870 s each on 16 vCPUs (AMD EPYC, Intel Xeon)."]}